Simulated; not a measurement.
{"formula": "Sb2Se3", "space_group": "Pnma", "property": "the electronic and static permittivities, Born charges and optical vibrations at Γ", "method": {"name": "the dielectric response, starting from the crystal as relaxed in HSE06", "program": "our DFT code", "as_run": ["Our DFT code calculated the response to a field and the vibrations at Γ by perturbation theory in HSE06, for the relaxed crystal. The force constants come from a coarser k-mesh than usual, and are corrected by the change that r²SCAN shows between the two."], "in_general": "Perturbation theory gives the electronic permittivity and, except in most magnets, the Born charges. Where it can't take the ground state's functional, another stands in. Harmonic vibrations give the ions' part. Against measurements, r²SCAN's electronic permittivity was typically 5% off (HSE06's 2%), at worst 31% high or 66% low, and the top frequency 3%. Across 120 crystals, r²SCAN's static permittivity was typically 4% off below 20, and 21% above. Our DFT code gives the electrons' response and force constants. A repeat uses VASP. Our own scripts take slopes where runs give only forces or Berry phases, impose symmetry and sum rules, find the modes, and apply Gonze and Lee's formulas."}, "notes": ["Our DFT code calculated the response to a field and the vibrations at Γ by perturbation theory in HSE06, for the relaxed crystal. The force constants come from a coarser k-mesh than usual, and are corrected by the change that r²SCAN shows between the two."], "caution": "Some of these results are doubtful; see the notes after them.", "structure": {"cell": {"a": 12.605, "b": 3.975, "c": 11.766}, "sites": [["Sb", "4c", 0.0405, 0.25, 0.1712], ["Sb", "4c", 0.3629, 0.25, 0.9645], ["Se", "4c", 0.0481, 0.25, 0.6264], ["Se", "4c", 0.2027, 0.25, 0.312], ["Se", "4c", 0.3713, 0.25, 0.554]], "relaxed_in": "HSE06", "starting_structure": "a measured one from the Crystallography Open Database"}, "values": {"electronic_permittivity": null, "static_permittivity": null, "refractive_index": null, "birefringence": null, "lowest_optical_vibration_at_Γ_in_cm⁻¹": null, "highest_vibration_at_Γ_without_the_longitudinal_shift_in_cm⁻¹": null, "highest_vibration_at_Γ_with_the_longitudinal_shift_in_cm⁻¹": null}, "notes_on_the_results": {"notes": ["This tool's values are printed only as calculated, and are too unsure to count as results. The response to a field didn't converge with the k-points of our usual mesh, and a run on a finer one gave no result.", "Electronic permittivity ε∞, with the ions held: 6.93 along a, 13.85 along b and 11.99 along c, with a mean of 10.92. Well below the gap and above the vibrations, the mean gives a refractive index of 3.305, and the birefringence is 1.090.", "Born charges in e, as means over directions: Sb1 +3.97 (principal values +1.16, +4.94 and +5.80), Sb2 +4.37 (principal values +2.01, +3.97 and +7.13), Se1 −2.89 (principal values −3.86, −3.67 and −1.15), Se2 −2.62 (principal values −3.91, −3.14 and −0.82), Se3 −2.82 (principal values −4.31, −3.15 and −1.01).", "Static permittivity, with the ions free and the cell held: 9.50 along a, 108 along b and 52.2 along c, with a mean of 56.6. Of the 45.7 that the ions add to the mean, 17.3 comes from the vibration at 40 cm⁻¹ (kinetic energy 83% Sb and 17% Se), 13.1 from that at 80 cm⁻¹ (65% Se and 35% Sb) and 5.46 from that at 70 cm⁻¹ (56% Sb and 44% Se). The lowest vibration that adds 0.1 or more is at 23 cm⁻¹ (54% Se and 46% Sb), and adds 0.17. The polar vibrations' mean frequency, weighted by what each adds and taken over inverse squares, is 45 cm⁻¹.", "Optical vibrations at Γ, without the longitudinal shift, run from 11 to 243 cm⁻¹, and number 57. The lowest one's kinetic energy is 58% Sb and 42% Se, and the highest one's 58% Se and 42% Sb. With the field that a long polar wave brings, the highest frequency in any direction is 245 cm⁻¹.", "The lowest frequency is too near zero to tell whether the crystal would distort, since for such a vibration a real one under 20 cm⁻¹ can't be told from an imaginary one."], "on_the_method": {"caveats": ["This tool's values are printed only as calculated, and are too unsure to count as results.", "The lowest frequency is too near zero to tell whether the crystal would distort, since for such a vibration a real one under 20 cm⁻¹ can't be told from an imaginary one."]}}, "run_times": {"this_calculation": ["Our DFT code, HSE06 DFPT Γ-point phonons with their ground state (20 atoms, 6 k-points): 20 min on 32 vCPUs (AMD EPYC).", "Our DFT code, r²SCAN DFPT Γ-point phonons with their ground state, 2 runs (20 atoms): 3.0 min (6 k-points) and 19 min (40 k-points) on 16 vCPUs (AMD EPYC).", "Our DFT code, HSE06 single point (20 atoms, 20 k-points): 4.7 min on 16 vCPUs (AMD EPYC).", "Our DFT code, HSE06 DFPT permittivity and Born charges with their ground state (20 atoms, 20 k-points): 39 min on 32 vCPUs (AMD EPYC).", "Our DFT code, r²SCAN DFPT permittivity and Born charges with their ground state, 2 runs (20 atoms): 5.5 min (20 k-points) and 21 min (40 k-points, 576-point k-mesh for the field's response in a reduced basis) on 16 vCPUs (Intel Xeon).", "Our DFT code, HSE06 DFPT permittivity and Born charges with their ground state, unfinished (20 atoms, 81 k-points): 10 h on 32 vCPUs (AMD EPYC).", "Together these used 366 vCPU-hours."]}}